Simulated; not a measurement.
{"formula": "C30H18N6O4S12", "space_group": "P-1", "property": "electric field gradients and quadrupole couplings", "method": {"name": "r²SCAN+rVV10", "program": "dft", "known_error": "In our tests on 74 crystals, 83 quadrupole couplings of various elements lay typically 10% from the measured ones, and within 25% four times in five, though small ones can be far off."}, "notes": ["The gradients are for atoms at rest. Vzz is the tensor's principal value of largest size. A coupling is the size of eQVzz/h, for the isotope's tabulated quadrupole moment Q (Stone, IAEA, INDC(NDS)-0833, 2021). A site's number counts its element's sites in the structure's order.", "Our tests had no ²H, and no ¹⁴N in a molecule. Where water or a CH₃, NH₃ or NH₄ group turns, a measured coupling is an average, and can be far smaller."], "caution": "Some of these results are doubtful; see the notes after them.", "values": {"sites": {"C1": {"Vzz_1e21_V_per_m2": 2.28, "asymmetry": 0.2}, "C2": {"Vzz_1e21_V_per_m2": 1.87, "asymmetry": 0.41}, "C3": {"Vzz_1e21_V_per_m2": 2.84, "asymmetry": 0.5}, "C4": {"Vzz_1e21_V_per_m2": -2.45, "asymmetry": 0.34}, "C5": {"Vzz_1e21_V_per_m2": 1.8, "asymmetry": 0.24}, "C6": {"Vzz_1e21_V_per_m2": -2.44, "asymmetry": 0.37}, "C7": {"Vzz_1e21_V_per_m2": 2.55, "asymmetry": 0.49}, "C8": {"Vzz_1e21_V_per_m2": -2.31, "asymmetry": 0.25}, "C9": {"Vzz_1e21_V_per_m2": -3.74, "asymmetry": 0.03}, "C10": {"Vzz_1e21_V_per_m2": 4.09, "asymmetry": 0.28}, "C11": {"Vzz_1e21_V_per_m2": 2.79, "asymmetry": 0.5}, "C12": {"Vzz_1e21_V_per_m2": 1.6, "asymmetry": 0.45}, "C13": {"Vzz_1e21_V_per_m2": 1.86, "asymmetry": 0.26}, "C14": {"Vzz_1e21_V_per_m2": -1.11, "asymmetry": 0.53}, "C15": {"Vzz_1e21_V_per_m2": 4.05, "asymmetry": 0.29}, "H1": {"Vzz_1e21_V_per_m2": 2.9, "asymmetry": 0.1, "isotope": "2H", "quadrupole_coupling_size_MHz": 0.201, "highest_NQR_line_MHz": 0.155}, "H2": {"Vzz_1e21_V_per_m2": 3.0, "asymmetry": 0.1, "isotope": "2H", "quadrupole_coupling_size_MHz": 0.208, "highest_NQR_line_MHz": 0.161}, "H3": {"Vzz_1e21_V_per_m2": 2.69, "asymmetry": 0.05, "isotope": "2H", "quadrupole_coupling_size_MHz": 0.186, "highest_NQR_line_MHz": 0.142}, "H4": {"Vzz_1e21_V_per_m2": 2.72, "asymmetry": 0.1, "isotope": "2H", "quadrupole_coupling_size_MHz": 0.188, "highest_NQR_line_MHz": 0.145}, "H5": {"Vzz_1e21_V_per_m2": 2.71, "asymmetry": 0.02, "isotope": "2H", "quadrupole_coupling_size_MHz": 0.187, "highest_NQR_line_MHz": 0.141}, "H6": {"Vzz_1e21_V_per_m2": 2.18, "asymmetry": 0.22, "isotope": "2H", "quadrupole_coupling_size_MHz": 0.151, "highest_NQR_line_MHz": 0.121}, "H7": {"Vzz_1e21_V_per_m2": 2.67, "asymmetry": 0.03, "isotope": "2H", "quadrupole_coupling_size_MHz": 0.184, "highest_NQR_line_MHz": 0.14}, "H8": {"Vzz_1e21_V_per_m2": 2.71, "asymmetry": 0.2, "isotope": "2H", "quadrupole_coupling_size_MHz": 0.187, "highest_NQR_line_MHz": 0.15}, "H9": {"Vzz_1e21_V_per_m2": 2.67, "asymmetry": 0.05, "isotope": "2H", "quadrupole_coupling_size_MHz": 0.184, "highest_NQR_line_MHz": 0.14}, "O1": {"Vzz_1e21_V_per_m2": -15.3, "asymmetry": 0.16, "isotope": "17O", "quadrupole_coupling_size_MHz": 9.46, "highest_NQR_line_MHz": 2.82}, "O2": {"Vzz_1e21_V_per_m2": -15.0, "asymmetry": 0.2, "isotope": "17O", "quadrupole_coupling_size_MHz": 9.31, "highest_NQR_line_MHz": 2.77}, "N1": {"Vzz_1e21_V_per_m2": -7.61, "asymmetry": 0.34, "Vzz_axis": "towards a neighbouring C", "isotope": "14N", "quadrupole_coupling_size_MHz": 3.76, "highest_NQR_line_MHz": 3.14}, "N2": {"Vzz_1e21_V_per_m2": 3.72, "asymmetry": 0.83, "Vzz_axis": "at 84° to the line to its nearest atom, an H", "isotope": "14N", "quadrupole_coupling_size_MHz": 1.84, "highest_NQR_line_MHz": 1.76}, "N3": {"Vzz_1e21_V_per_m2": -4.21, "asymmetry": 0.74, "Vzz_axis": "along b", "isotope": "14N", "quadrupole_coupling_size_MHz": 2.08, "highest_NQR_line_MHz": 1.95}, "S1": {"Vzz_1e21_V_per_m2": -25.8, "asymmetry": 0.7, "isotope": "33S", "quadrupole_coupling_size_MHz": 43.3, "highest_NQR_line_MHz": 23.3}, "S2": {"Vzz_1e21_V_per_m2": 19.9, "asymmetry": 0.96, "isotope": "33S", "quadrupole_coupling_size_MHz": 33.4, "highest_NQR_line_MHz": 19.1}, "S3": {"Vzz_1e21_V_per_m2": -22.4, "asymmetry": 0.87, "isotope": "33S", "quadrupole_coupling_size_MHz": 37.5, "highest_NQR_line_MHz": 21.0}, "S4": {"Vzz_1e21_V_per_m2": -23.4, "asymmetry": 0.84, "isotope": "33S", "quadrupole_coupling_size_MHz": 39.3, "highest_NQR_line_MHz": 21.8}, "S5": {"Vzz_1e21_V_per_m2": -23.1, "asymmetry": 0.81, "isotope": "33S", "quadrupole_coupling_size_MHz": 38.8, "highest_NQR_line_MHz": 21.4}, "S6": {"Vzz_1e21_V_per_m2": -24.7, "asymmetry": 0.75, "isotope": "33S", "quadrupole_coupling_size_MHz": 41.4, "highest_NQR_line_MHz": 22.6}}}, "structure": {"cell": {"a": 9.623, "b": 10.22, "c": 10.485, "alpha": 93.12, "beta": 114.59, "gamma": 110.49}, "sites": [["C", "2i", 0.0387, 0.1809, 0.1412], ["C", "2i", 0.0609, 0.8443, 0.6624], ["C", "2i", 0.1364, 0.2083, 0.0744], ["C", "2i", 0.1577, 0.5352, 0.8392], ["C", "2i", 0.2026, 0.8908, 0.7897], ["C", "2i", 0.2129, 0.5665, 0.9843], ["C", "2i", 0.2496, 0.9557, 0.5298], ["C", "2i", 0.2575, 0.2556, 0.897], ["C", "2i", 0.3587, 0.6859, 0.3575], ["C", "2i", 0.3725, 0.528, 0.5238], ["C", "2i", 0.383, 0.9169, 0.6388], ["C", "2i", 0.394, 0.2967, 0.0278], ["C", "2i", 0.4271, 0.593, 0.4272], ["C", "2i", 0.4354, 0.6407, 0.9467], ["C", "2i", 0.4484, 0.4278, 0.5996], ["H", "2i", 0.0333, 0.483, 0.7498], ["H", "2i", 0.1474, 0.5505, 0.0478], ["H", "2i", 0.2516, 0.9445, 0.4265], ["H", "2i", 0.2624, 0.2673, 0.7967], ["H", "2i", 0.2671, 0.0652, 0.5659], ["H", "2i", 0.292, 0.5634, 0.7169], ["H", "2i", 0.3555, 0.8038, 0.6069], ["H", "2i", 0.4633, 0.6597, 0.1579], ["H", "2i", 0.5063, 0.9839, 0.6502], ["O", "2i", 0.2693, 0.5515, 0.5524], ["O", "2i", 0.3953, 0.368, 0.6803], ["N", "2i", 0.3031, 0.7616, 0.2967], ["N", "2i", 0.297, 0.5817, 0.8183], ["N", "2i", 0.3842, 0.632, 0.0485], ["S", "2i", 0.0404, 0.8313, 0.4881], ["S", "2i", 0.0627, 0.1822, 0.8873], ["S", "2i", 0.1275, 0.2024, 0.3283], ["S", "2i", 0.18, 0.8918, 0.9479], ["S", "2i", 0.3538, 0.2621, 0.1742], ["S", "2i", 0.41, 0.9575, 0.8201]], "relaxed_in": "r²SCAN+rVV10", "starting_structure": "a measured one from the Crystallography Open Database"}, "ground_state": {"method": "r²SCAN+rVV10", "program": "dft", "energy_above_hull_meV_per_atom": 295, "magnetic_order": "none"}, "notes_on_the_results": {"notes": ["By Löwdin's projections, N1's p orbital along the axis of Vzz holds 1.49 electrons, and the two across it 1.13 each on average; N2's p orbital along the axis of Vzz holds 1.17 electrons, and the two across it 1.39 each on average; N3's p orbital along the axis of Vzz holds 1.47 electrons, and the two across it 1.25 each on average. These counts move charge from anions to cations, so they compare only between sites with like neighbours, and to about 0.03 electron. In our tests such counts followed large changes of a gradient, but not always those of about 10%.", "Where the asymmetry is near 1, Vzz's sign and axis say little.", "The remaining notes are on the crystal's structure and ground state.", "In r²SCAN+rVV10, a gap as narrow as this crystal's is often half the real one, or less."]}, "run_times": {"this_property": ["r²SCAN+rVV10 single point with electric field gradients (70 atoms, 48 k-points): 62 s on 16 vCPUs (Intel Xeon).", "r²SCAN+rVV10 single point (70 atoms, 48 k-points): 97 s on 16 vCPUs (Intel Xeon).", "Together these used 42 vCPU-minutes."]}}